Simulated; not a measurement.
{"formula": "K2Ca2Si2O7", "space_group": "P-31m", "property": "band gap", "method": {"name": "HSE06, without phonons or spin–orbit coupling, but for the values that name the coupling", "program": "dft"}, "values": {"band_gap_eV": 6.61, "gap_type": "indirect", "valence_top_at": "A", "conduction_bottom_at": "Γ", "least_direct_gap_eV": 6.81, "least_direct_gap_at": "Γ", "band_gap_with_spin_orbit_eV": 6.61}, "structure": {"cell": {"a": 5.41, "c": 6.893}, "sites": [["K", "2c", "1/3", "2/3", 0], ["Ca", "2d", "1/3", "2/3", 0.5], ["Si", "2e", 0, 0, 0.2426], ["O", "1a", 0, 0, 0], ["O", "6k", 0.2915, 0, 0.3027]], "relaxed_in": "r²SCAN", "starting_structure": "a calculated one, made by putting other elements into a structure from the Materials Project or the Crystallography Open Database and relaxing it with the learned potential PET-OMat"}, "ground_state": {"method": "r²SCAN", "program": "dft", "energy_above_hull_meV_per_atom": 11, "band_gap_eV": 5.62, "magnetic_order": "none"}, "notes_on_the_results": {"notes": ["Spin–orbit coupling doesn't change the gap in r²SCAN on this structure, and so is taken not to change HSE06's."], "on_the_method": {"known_error": "In our tests on 19 crystals other than halides to which it gave over 6 eV, HSE06 missed the measured gap, mostly an edge of absorption, by 0.65 eV on average, and was usually too narrow."}}, "run_times": {"this_property": ["HSE06 single point with band energies (13 atoms, 48 k-points, bands at 4 k-points): 16 s on 16 vCPUs (AMD EPYC).", "r²SCAN+SOC single point with band energies (13 atoms, 81 k-points, with a search for the band edges over many further k-points): 8 s on 16 vCPUs (AMD EPYC).", "Together these used 6.4 vCPU-minutes.", "Of these, the runs added for a study of the band edges with spin–orbit coupling (methods run: r²SCAN+SOC) used 2.1 vCPU-minutes.", "A calculation may also rest on runs that weren't added for it."]}}